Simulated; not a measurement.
{"formula": "Tl2CaTa2O7", "space_group": "C2/m", "property": "band gap", "method": {"name": "HSE06, without phonons or spin–orbit coupling, but for the values that name the coupling", "program": "dft", "known_error": "In our tests on 25 oxides of early transition metals to which it gave 2 to 4 eV, HSE06 missed the measured gap, mostly an edge of absorption, by 0.4 eV on average, and was usually too wide."}, "notes": ["HSE06's band edges were sought on its k-mesh, at points where the ground state's bands lie at or near their edges, and where its own levels pointed to a narrower gap. So a place that symmetry doesn't fix is usually taken from those bands, and is only rough.", "The change that spin–orbit coupling makes to the gap is from HSE06 made self-consistent with it.", "Coordinates of k are in the reciprocal axes of the conventional cell."], "caution": "The crystal's structure or ground state is in some doubt; see the notes after the results.", "values": {"band_gap_eV": 2.83, "gap_type": "indirect", "valence_top_at": "zone-boundary point k = (0.5, 0.5, −0.5)", "conduction_bottom_at": "Γ", "least_direct_gap_eV": 3.66, "least_direct_gap_at": "near k = (0.44, 0.44, −0.55)", "band_gap_with_spin_orbit_eV": 2.81, "least_direct_gap_with_spin_orbit_eV": 3.46}, "structure": {"cell": {"a": 5.579, "b": 5.558, "c": 11.537, "beta": 100.86}, "sites": [["Tl", "4i", 0.1902, 0, 0.3963], ["Ca", "2a", 0, 0, 0], ["Ta", "4i", 0.4244, 0, 0.8192], ["O", "2b", 0, 0.5, 0], ["O", "4i", 0.3732, 0, 0.6538], ["O", "8j", 0.188, 0.2512, 0.8397]], "relaxed_in": "r²SCAN+rVV10", "starting_structure": "a calculated one from the Alexandria database"}, "ground_state": {"method": "r²SCAN+rVV10", "program": "dft", "energy_above_hull_meV_per_atom": 20, "band_gap_eV": 2.12, "band_gap_with_spin_orbit_eV": 2.1, "magnetic_order": "none"}, "notes_on_the_results": {"notes": ["The remaining notes are on the crystal's structure and ground state.", "The crystal's strongest bonds, judged by their lengths, formed layers before its relaxation, and now form a three-dimensional network."]}, "run_times": {"this_property": ["HSE06 single point with band energies, 2 runs (12 atoms): 16 s (30 k-points, bands at 2 k-points) and 19 s (64 k-points, bands at 3 k-points) on 16 vCPUs (Intel Xeon).", "HSE06+SOC single point with band energies (12 atoms, 30 k-points, bands at 2 k-points): 59 s on 16 vCPUs (Intel Xeon).", "Together these used 25 vCPU-minutes."]}}